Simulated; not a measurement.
{"formula": "La4Ir2Ag5", "space_group": "P2/m", "property": "optical response and colour of a metal", "method": {"name": "r²SCAN", "program": "dft", "known_error": "In our tests on 21 metals, its reflectance near 633 nm missed the measured one by 4 percentage points in the median, but by 19 to 28 in copper, TiN and AuAl₂, and in an earlier test by 38 in VN."}, "notes": ["The spectrum is that of independent particles, without local fields or spin–orbit coupling. The free electrons' damping isn't calculated, but taken as 0.1 eV. The transitions between bands are smeared by 0.1 eV, and their lifetimes, which would smooth peaks and dips, are left out.", "A reflectance is a flat surface's at normal incidence, and the colour is that of its mirror reflection in daylight. They and ε are means over polarisations. The film is free-standing and has that mean ε, and the sunlight is AM1.5G. The sphere is far smaller than the wavelength, and a value for a range is a mean over photon energy.", "r²SCAN puts the filled d bands of Ag too high, so any transitions from them begin too low, in a true metal by some tenths of an eV. r²SCAN misplaces the f levels of La, so the transitions from or to them are unreliable.", "The lowest plasmon is taken as the first energy at which ε₁ rises through zero with an ε₂ under 2, or under 5 if that zero is sharp. The strongest peak of energy loss can lie far higher. Over 8 eV ε₁ often grazes zero, so the plasmon can be many eV wide, and another zero could have counted. Its energy hasn't been tested against measurement."], "values": {"unscreened_plasma_energy_of_free_electrons_eV": 2.5, "least_unscreened_plasma_energy_over_polarisations_eV": 2.11, "polarisation_of_plasmon_and_onset": "in the direction in which the crystal conducts best", "lowest_plasmon_eV": 11.18, "interband_onset_eV": null, "reflectance_percent": {"450 nm": 47, "550 nm": 52, "633 nm": 56, "650 nm": 56}, "permittivity_at_633_nm": {"ε1": -3.9, "ε2": 17}, "interband_ε2": {"0.5 eV": 80, "0.75 eV": 49, "1 eV": 35, "1.25 eV": 27, "1.5 eV": 22, "2 eV": 16, "3 eV": 9.9, "5 eV": 6.8}, "plasmonic_quality_−ε1/ε2_at_633_nm": 0.23, "colour_CIELAB": {"L*": 77, "a*": 2, "b*": 5, "C*": 5}, "sunlight_absorbed_by_an_opaque_piece_percent": 43, "daylight_through_a_10_nm_film_percent": 30, "width_of_hyperbolic_range_eV": 0.0, "absorption_of_a_small_sphere_in_water_um2_per_um3": {"400 to 700 nm": 20, "700 to 1350 nm": 5.9}, "mean_interband_ε2_from_800_to_2500_nm": 39}, "structure": {"cell": {"a": 7.531, "b": 3.938, "c": 9.213, "beta": 94.34}, "sites": [["La", "2m", 0.2744, 0, 0.5659], ["La", "2m", 0.3092, 0, 0.1453], ["Ir", "2n", 0.4305, 0.5, 0.3484], ["Ag", "1b", 0, 0.5, 0], ["Ag", "2n", 0.0428, 0.5, 0.322], ["Ag", "2n", 0.3083, 0.5, 0.854]], "relaxed_in": "r²SCAN", "starting_structure": "a calculated one from the Alexandria database"}, "ground_state": {"method": "r²SCAN", "program": "dft", "energy_above_hull_meV_per_atom": 55, "magnetic_order": "none"}, "notes_on_the_results": {"notes": ["The free electrons' plasma energy is 2.50 eV (2.9 along b, 2.5 along c and 2.1 perpendicular to the bc plane). The plasmon is given for light polarised in the direction in which the crystal conducts best. That polarisation's ε₁ first rises through zero at 1.55 eV, but with an ε₂ of 17 that is too damped to count as a plasmon. The lowest zero that is sharp, or has little loss, is the plasmon at 11.18 eV.", "For light polarised in the direction in which the crystal conducts best, the ε₂ of the transitions between bands is already over 1 at 0.3 eV, the lowest energy that is looked at, so no onset is given. A clear window, in which it stays under 1 just above the plasmon, is looked for only where the plasmon lies under 5 eV.", "At 633 nm, depending on the polarisation, the reflectance runs from 50 to 60%, a contrast of 10 points.", "The absorption of a small sphere of it in water has no strong, clear peak between 0.5 and 5 eV, but rises to 73 μm² per μm³ by 5 eV. The sphere's plasmon needs ε₁ near −3.5 and a small ε₂.", "From 2.09 eV to 4.07 eV, ε₁ is negative for one polarisation and positive for another, and that is the widest of several such stretches. But to count as hyperbolic it has to be larger in size than ε₂ in both, and no such range is 0.05 eV wide. Within that stretch it comes nearest at 3.16 eV, where ε is −1.2 + 8.1i at 18° from a and 1.6 + 12i along b."]}, "run_times": {"this_property": ["r²SCAN single point with independent-particle optics (11 atoms, 240 k-points, 120-point k-mesh for the optics, 223 bands, k·p interpolation between the k-points): 72 s on 16 vCPUs (AMD EPYC)."]}}